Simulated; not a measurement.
{"formula": "CrNbS4", "space_group": "P2/m", "property": "magnetic ground state among collinear orders", "method": {"name": "r²SCAN+rVV10", "program": "dft", "known_error": "On metals of V to Ni other than oxides and halides in our tests, it told rightly whether a magnet has a net moment or is an antiferromagnet in 82 of 96, made strong magnets' net moments 14% too large on average, and gave moments to 13 of 22 that have no magnetic order. Its competing phases and elements may have used any of our builds. Put on one zero, their energies agreed within 0.13 meV per atom in nine of ten, but about one magnetic run in fifty ended in another state."}, "notes": ["The moments are spins alone, and a site's is that within a sphere whose radius is about 0.4 of its atom's shortest bond.", "Plain r²SCAN's moments in the antiferromagnetic metals that we tested were about right where the measured ones are large, but 1 to 2 μB too high where those are about 2 μB or less. Plain r²SCAN also gives moments, small or large, to many metals that have no magnetic order."], "caution": "Some of these results are doubtful; see the notes after them.", "values": {"magnetic_order": "antiferromagnetic", "kind_of_order_is_decided_in_this_method": true, "net_moment_μB_per_formula_unit": 0.0, "site_moments_μB": {"Cr": [2.58, -2.58]}, "list_of_orders": [{"order": "the ground state's order (spins opposed in none of the Cr–Cr pairs at 3.43 Å, all at 5.82 Å and all at 6.24 Å)", "energy_meV_per_magnetic_atom": -34}, {"order": "spins opposed in none of the Cr–Cr pairs at 3.43 Å, all at 5.82 Å and half at 6.24 Å", "energy_meV_per_magnetic_atom": -34}, {"order": "spins opposed in none of the Cr–Cr pairs at 3.43 Å, all at 5.82 Å and none at 6.24 Å", "energy_meV_per_magnetic_atom": -32}, {"order": "spins opposed in all of the Cr–Cr pairs at 3.43 Å, none at 5.82 Å and none at 6.24 Å", "energy_meV_per_magnetic_atom": -27}, {"order": "parallel spins", "energy_meV_per_magnetic_atom": 0}]}, "structure": {"cell": {"a": 5.793, "b": 3.43, "c": 6.242, "beta": 107.99}, "sites": [["Cr", "1a", 0, 0, 0], ["Nb", "1e", 0.5, 0.5, 0], ["S", "2m", 0.2465, 0, 0.7543], ["S", "2n", 0.2368, 0.5, 0.2369]], "relaxed_in": "r²SCAN+rVV10", "starting_structure": "a calculated one from the Alexandria database"}, "ground_state": {"method": "r²SCAN+rVV10", "program": "dft", "energy_above_hull_meV_per_atom": 53}, "notes_on_the_results": {"notes": ["By their coarse meshes of k-points, the list's energies can be several meV off.", "Spins are parallel out to 3.43 Å, and opposed in all of the Cr–Cr pairs at 5.79 Å and in all at 6.24 Å. The spins form alternating (1 0 −1) layers, 4.9 Å apart.", "This is the lowest state found from 15 collinear starts. The list's distances and energies, per Cr, are from rougher runs with fewer k-points, on the structure relaxed from parallel spins. With the two compared states relaxed and with the full k-points, this state lies 35 meV per Cr below parallel spins. The list leaves out further states, from −25 up.", "The ground state's bands, in r²SCAN+rVV10, touch or overlap only slightly, and that functional can close a real gap."]}}